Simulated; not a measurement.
{"formula": "HfFeAs", "space_group": "P4/nmm", "property": "magnetic ordering temperature, exchange couplings and magnons", "method": {"name": "r²SCAN linear response, with a classical Monte Carlo", "program": "The DFT code and UppASD 6.0.2"}, "notes": ["These values belong to the calculated collinear order, which may well not be the real one, and another order would have others.", "The spins are turned slightly, with all the electrons free to relax, and the energy is mapped on E = −Σ J e·e over pairs of unit vectors, so a positive J favours parallel spins.", "The Curie–Weiss temperature is much rougher than an ordering temperature, and can have the wrong sign where couplings compete.", "A coupling's neighbours are the number of such pairs that an atom of its first site has, on average.", "The values leave out spin–orbit coupling.", "The remaining notes are on the crystal's structure and ground state.", "r²SCAN puts the magnetic metals Cr, Fe and Co too low in energy beside many of their compounds, so one that has been made can seem unstable, most of all where that element is among its competing phases.", "In square sheets of Fe in tetrahedra, r²SCAN gives moments that are too large, and often a gap. Real crystals with such sheets are mostly metals, with smaller moments or, as in FeSe and LiFeAs, no magnetic order.", "r²SCAN can give a metal moments that are too large, or that the real one lacks, and can choose the wrong order."], "caution": "Some of these results are doubtful; see the notes after them.", "values": {"neel_temperature_K": 1350, "mean_field_temperature_K": 2200, "curie_weiss_temperature_K": 2050, "model_keeps_the_order": true, "magnon_bandwidth_meV": 813, "fastest_magnon_speed_km_per_s": 24, "mean_spins_with_what_they_induce_μB": {"Fe": 2.45}, "chief_couplings": [{"pair": "Fe–Fe", "distance_Å": 2.6, "neighbours": 4, "spins": "parallel", "J_meV": 122.3}, {"pair": "Fe–Fe", "distance_Å": 3.68, "neighbours": 4, "spins": "parallel", "J_meV": 11.0}, {"pair": "Fe–Fe", "distance_Å": 5.2, "neighbours": 4, "spins": "parallel", "J_meV": 4.0}, {"pair": "Fe–Fe", "distance_Å": 7.43, "neighbours": 8, "spins": "opposed", "J_meV": -3.8}]}, "structure": {"origin_choice": 2, "cell": {"a": 3.68, "c": 6.962}, "sites": [["Hf", "2c", 0.25, 0.25, 0.3583], ["Fe", "2a", 0.75, 0.25, 0], ["As", "2c", 0.25, 0.25, 0.7537]], "relaxed_in": "r²SCAN", "starting_structure": "a calculated one from the Alexandria database"}, "ground_state": {"method": "r²SCAN", "program": "dft", "energy_above_hull_meV_per_atom": 86, "magnetic_order": "antiferromagnetic"}, "notes_on_the_results": {"notes": ["In this calculation it is a metal. The moment on Hf (0.13 μB) counts as induced, and not as a spin. Induced moments are by Hirshfeld's partitioning.", "All of one atom's couplings add up to: Fe +568 meV. In such a sum each counts as positive where it favours this order. The model fades them out between 12 and 24 Å, and each sum is of the faded ones, though the chief couplings are given whole. In the model, parallel spins lie 19 meV per spin above this order, with the structure held.", "In the model this order is stable against every small turn, so no spiral, canting or other order lies lower.", "The magnons are from linear spin-wave theory without anisotropy. The long waves' speed in the slowest direction couldn't be settled. The higher magnons would be broadened by the electrons' spin flips.", "The response is on a k-mesh of 648 points, with a smearing of 0.1 eV.", "A metal's distant couplings converge slowly. In our test on 142 metals of up to 16 atoms, by the force theorem, a k-mesh 1.5 times as fine, with the couplings faded out by 36 Å, changed the mean-field temperature by a median 1%. It changed those stiffnesses and magnon speeds that we would give as values by a median 3%, and one in ten by over 14%, and it reversed the order's stability against small turns in 9 of the metals."]}, "run_times": {"this_property": ["r²SCAN single point (12 atoms, 72 k-points, spin-polarised, light settings): 15 s on 4 vCPUs (Intel Xeon).", "r²SCAN single point with exchange couplings (12 atoms, 648 k-points, spin-polarised): 16 min on 8 vCPUs (Intel Xeon).", "UppASD, classical Heisenberg Monte Carlo temperature scan with the model's ground state and spin waves (4 spins and 2,500 couplings per cell, supercells of some thousands of spins): 14 min on 4 vCPUs (AMD EPYC).", "Together these used 3.1 vCPU-hours."]}}